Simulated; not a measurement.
{"formula": "Pb4SeS3", "space_group": "Cmmm", "property": "refractive index and optical absorption", "method": {"name": "r²SCAN with spin–orbit coupling, by independent particles, with the shift that would give HSE06's gap without the coupling, and without excitons, local fields or phonons", "program": "dft"}, "notes": ["Optical spectrum by independent particles, in the DFT code with r²SCAN and spin–orbit coupling, on the structure that r²SCAN+rVV10 relaxed, without excitons, local fields or phonons. Each transition is smeared by 0.1 eV, which limits how well an onset is placed.", "The remaining notes are on the crystal's structure and ground state.", "Without spin–orbit coupling, the gap in r²SCAN+rVV10 of a compound of Pb, Bi or Po can be far wider than the real one, as it is in PbTe and Bi₂Te₃.", "With spin–orbit coupling a gap in r²SCAN+rVV10 is usually too narrow, so it needn't be nearer the real one than the gap without."], "caution": "Some of these results are doubtful; see the notes after them.", "structure": {"cell": {"a": 8.473, "b": 11.985, "c": 4.237}, "sites": [["Pb", "4g", 0.2437, 0, 0], ["Pb", "4j", 0, 0.247, 0.5], ["Se", "2c", 0.5, 0, 0.5], ["S", "2d", 0, 0, 0.5], ["S", "4e", 0.25, 0.25, 0]], "relaxed_in": "r²SCAN+rVV10", "starting_structure": "a calculated one from the Alexandria database"}, "values": {"refractive_index_at_589_nm": null, "onset_of_direct_absorption_at_1_per_μm_eV": null}, "ground_state": {"method": "r²SCAN+rVV10", "program": "dft", "energy_above_hull_meV_per_atom": 5, "magnetic_order": "none"}, "notes_on_the_results": {"notes": ["Since the unshifted direct gap with the coupling is so narrow, none of the figures in these notes is given as a value.", "Every transition is moved up by 0.16 eV, which without the coupling would make the least direct gap 0.72 eV, as in HSE06. The coupling narrows r²SCAN's least direct gap by 0.52 eV, to 0.04 eV, which the shift makes 0.20 eV. It narrows r²SCAN's band gap by 0.51 eV, and the same change turns the 0.71 eV in HSE06 into 0.20 eV.", "Averaged over polarisations, absorption reaches 1 per μm (10⁴ cm⁻¹) at 0.20 eV, which is at the band gap of 0.20 eV, and 10 per μm at 0.27 eV. At 589 nm (2.10 eV) it is 32 per μm.", "Up to 7 eV, the mean ε₂, smoothed by 0.1 eV, has a peak of 31 at 3.1 eV.", "With the ions held, the mean permittivity is 47.77 in the static limit, for a long-wave index of 6.91 and a birefringence of 1.565. At 589 nm the mean refractive index is 4.32 (4.31 along a, 4.34 along b and 4.32 along c), with a birefringence of 0.029. That photon's energy lies above the direct gap, so the index there is the real part of a complex one, and can change fast with the wavelength. The mean index rises by 0.2313 from 656 to 486 nm, for an Abbe number of 14.4, which doesn't count, since the crystal absorbs at or near those wavelengths.", "Sunlight (AM1.5G) offers 69.0 mA/cm² above the band gap of 0.20 eV, of which a film 500 nm thick on a mirror, with no reflection at its front, absorbs 68.0. With only the radiative loss of a perfect absorber with that gap, the film's efficiency would be 1.5%.", "Without the coupling, by the same functional and shift, absorption would reach 1 per μm at 0.98 eV, which is 0.27 eV above its band gap of 0.71 eV; at 589 nm the absorption would be 14 per μm and the index 4.65; the film's efficiency would be 19.6%.", "The shift exceeds the unshifted direct gap with the coupling, so the strength of the absorption near the edge is uncertain. With the coupling the unshifted direct gap is under 0.15 eV. In this sum one k-point at so narrow a gap stands for its whole cell of the mesh, or is missed, so the absorption near the edge and the permittivity can be out several times over."], "on_the_method": {"known_error": "Our tests don't cover a spectrum that fails its checks."}}, "run_times": {"this_property": ["r²SCAN single point, 2 runs (8 atoms): 6 s (54 k-points) and 15 s (225 k-points) on 4 vCPUs.", "r²SCAN single point with band energies (8 atoms, 120 k-points, bands at 116 k-points): 4 s on 16 vCPUs (AMD EPYC).", "r²SCAN single point with band energies (8 atoms, 120 k-points, bands at 30 k-points): 10 s on 4 vCPUs (Intel Xeon).", "HSE06 single point with band energies (8 atoms, 105 k-points, bands at 4 k-points): 31 s on 16 vCPUs (Intel Xeon).", "r²SCAN+SOC single point with band energies (8 atoms, 80 k-points, with a search for the band edges over many further k-points): 6 s on 16 vCPUs (AMD EPYC).", "r²SCAN+SOC ground state and band symmetries (8 atoms, 96 k-points): 36 s on 16 vCPUs (Intel Xeon).", "r²SCAN+SOC single point with independent-particle optics (8 atoms, 128 k-points, 3,456-point k-mesh for the optics, 170 bands): 2.5 min on 16 vCPUs (AMD EPYC).", "r²SCAN single point with independent-particle optics (8 atoms, 128 k-points, 3,456-point k-mesh for the optics, 85 bands): 63 s on 16 vCPUs (Intel Xeon).", "r²SCAN single point with independent-particle optics (8 atoms, 144 k-points, 72-point k-mesh for the optics, 85 bands, k·p interpolation between the k-points): 62 s on 4 vCPUs (Intel Xeon).", "Together these used 84 vCPU-minutes."]}}